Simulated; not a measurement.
{"formula": "KCa2PuO6", "space_group": "R3", "property": "magnetic ground state among collinear orders", "method": {"name": "r²SCAN+U (U = 1 eV on Pu)", "program": "dft", "known_error": "Our tests don't give its error for the magnetic order of a compound of Np or Pu, and it can choose the wrong order, or give one to a crystal that really has none."}, "notes": ["The moments are spins alone, and a site's is that within a sphere whose radius is about 0.4 of its atom's shortest bond.", "A label such as O1 counts that element's sites, in the structure's order.", "The values with spin–orbit coupling rest on a further run, with no atom moved and the spins started along c. All the others leave it out. A small change in an actinide's spin doesn't show that the coupling matters little.", "The moments on plutonium are the spins alone, without the orbital moment, which opposes the spin and is usually as large or larger. The real moments on plutonium, and their order, may be quite different, or they may vanish.", "With spin–orbit coupling a gap in r²SCAN+U is usually too narrow, so it needn't be nearer the real one than the gap without."], "caution": "Some of these results are doubtful; see the notes after them.", "structure": {"cell": {"a": 5.892, "c": 15.699}, "sites": [["K", "3a", 0, 0, 0], ["Ca", "3a", 0, 0, 0.211], ["Ca", "3a", 0, 0, 0.7309], ["Pu", "3a", 0, 0, 0.5261], ["O", "9b", 0.0406, 0.3674, 0.1268], ["O", "9b", 0.0899, 0.7015, 0.2725]], "relaxed_in": "r²SCAN+U (U = 1 eV on Pu)", "starting_structure": "a calculated one from the Alexandria database"}, "values": {"magnetic_order": "ferromagnetic", "kind_of_order_is_decided_in_this_method": false, "net_moment_μB_per_formula_unit": 1.0, "magnetisation_T": 0.074, "site_moments_μB": {"Pu": 1.27, "O1": -0.08, "O2": -0.09}, "with_spin_orbit": {"sizes_of_spin_moments_μB": {"Pu": 1.15}, "net_spin_moment_μB_per_formula_unit": 0.97}, "without_it_on_the_same_k_points": {"sizes_of_spin_moments_μB": {"Pu": 1.27}, "net_spin_moment_μB_per_formula_unit": 1.0}, "list_of_orders": [{"order": "parallel spins", "energy_meV_per_magnetic_atom": 0}, {"order": "spins opposed in none of the Pu–Pu pairs at 5.89 Å and all at 6.24 Å", "energy_meV_per_magnetic_atom": 0.3}, {"order": "spins opposed in 2/3 of the Pu–Pu pairs at 5.89 Å and 1/3 at 6.24 Å", "energy_meV_per_magnetic_atom": 0.3}, {"order": "spins opposed in 2/3 of the Pu–Pu pairs at 5.89 Å and 2/3 at 6.24 Å", "energy_meV_per_magnetic_atom": 0.4}]}, "ground_state": {"method": "r²SCAN+U", "program": "dft", "energy_above_hull_meV_per_atom": 50}, "notes_on_the_results": {"notes": ["By their coarse meshes of k-points, the list's energies can be several meV off.", "The lowest orders that were compared lie within 1 meV per magnetic atom of each other, so in this method the crystal would order only below about 10 K, if at all, unless other pairs of spins couple more strongly.", "The magnetic order is undecided, since the lowest states are too close to rank with confidence. One of them has opposed spins and no net moment, and the values are for another.", "This is the lowest state found from five collinear starts. The list's distances and energies, per Pu, are from rougher runs with fewer k-points, on the structure relaxed from parallel spins. With the full k-points, and relaxed only where that promised a gain, the best other state lies 0.3 meV per Pu higher. The list leaves out the state without moments, which lies at +935.", "The electrons with a U may settle in several states, and this is the lowest that a search found in this cell."]}}